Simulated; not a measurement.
{"material": "amorphous Si₇₃Al₂₇ oxynitride with 43% N", "nominal_atomic_percent": {"Al": 10.65, "N": 26.04, "O": 34.51, "Si": 28.8}, "how_its_cells_were_made": "The learned potential PET-MAD-S 1.6 cooled 6 melts of about 104 atoms (starting temperature 3900 to 4300 K) at 85 to 94 K/ps, with its pressure corrected to DFT's, to 45% of their starting temperature, and then to 300 K in a few ps. VASP, in r²SCAN+rVV10 without spin, then relaxed each glass's atoms and volume at 0 K. Springs kept the hot anions from pairing. So fast a quench leaves more disorder than a real glass has, and the composition may really crystallise or unmix.", "cell": "Number 1 of 6. One cell's values scatter about the glass's.", "atoms_in_the_cell": {"Al": 11, "N": 27, "O": 36, "Si": 30}, "structure": {"method": "A learned potential's quench, last relaxed in r²SCAN+rVV10 by our DFT code.", "cubic_cell_side_angstrom": 10.647, "positions_angstrom": {"Al": [[9.76, 1.25, 6.54], [1.47, 7.02, 6.03], [3.13, 4.99, 9.78], [9.11, 10.47, 8.67], [6.49, 4.22, 4.92], [1.84, 8.15, 0.56], [7.42, 9.56, 6.37], [2.57, 1.95, 10.61], [0.76, 4.9, 7.5], [0.41, 8.02, 8.48], [7.08, 1.58, 4.5]], "N": [[9.33, 6.79, 3.68], [8.38, 4.38, 4.7], [8.32, 9.07, 4.85], [6.93, 8.27, 7.61], [10.34, 9.72, 3.06], [4.46, 6.71, 2.18], [3.52, 9.02, 0.76], [8.9, 1.47, 4.42], [8.1, 0.44, 7.18], [1.81, 8.67, 7.23], [5.42, 0.84, 7.38], [8.67, 9.79, 10.34], [9.31, 2.89, 10.46], [0.42, 8.44, 10.21], [0.59, 8.43, 4.98], [7.0, 1.58, 0.46], [1.59, 7.74, 2.4], [0.39, 5.47, 5.45], [2.81, 6.5, 0.34], [4.11, 1.65, 5.01], [6.29, 10.57, 4.92], [7.82, 10.43, 2.47], [5.76, 5.96, 4.65], [4.29, 1.5, 10.0], [5.57, 7.05, 10.01], [4.66, 0.77, 2.11], [2.08, 5.09, 2.95]], "O": [[8.97, 7.25, 1.06], [3.96, 9.65, 6.02], [10.04, 9.29, 7.55], [4.85, 6.61, 7.26], [4.29, 8.79, 8.5], [9.7, 1.69, 2.01], [3.07, 3.71, 0.49], [0.19, 3.4, 3.82], [10.04, 2.9, 6.23], [7.15, 5.69, 8.42], [10.24, 4.06, 8.4], [3.48, 2.61, 7.53], [2.89, 0.25, 8.11], [6.99, 4.36, 10.62], [6.87, 2.59, 5.99], [7.23, 2.63, 8.64], [4.77, 4.63, 9.34], [3.24, 2.86, 2.89], [2.17, 0.7, 1.09], [6.16, 8.35, 3.22], [2.24, 3.65, 5.42], [10.06, 1.3, 8.39], [6.0, 2.75, 3.6], [2.26, 4.92, 8.32], [2.58, 10.05, 3.29], [1.34, 2.39, 9.54], [6.03, 10.02, 0.36], [7.07, 6.01, 2.33], [0.53, 6.63, 7.54], [8.73, 6.54, 6.44], [3.03, 6.45, 5.44], [9.09, 7.38, 9.03], [0.88, 3.27, 1.37], [9.29, 4.62, 1.88], [4.71, 4.23, 5.91], [0.5, 0.38, 5.93]], "Si": [[6.12, 5.38, 9.68], [4.34, 7.49, 0.57], [5.85, 6.73, 3.15], [9.51, 3.08, 4.73], [9.34, 0.49, 3.01], [3.59, 3.0, 5.99], [4.5, 1.97, 3.33], [2.73, 6.48, 2.21], [9.93, 3.18, 1.37], [4.08, 1.34, 8.35], [8.69, 6.11, 2.21], [1.28, 4.48, 4.39], [10.46, 2.7, 9.2], [9.41, 8.22, 10.49], [8.02, 6.94, 7.85], [6.91, 1.68, 7.39], [5.47, 7.7, 8.34], [2.31, 3.76, 1.93], [9.32, 5.78, 5.11], [7.54, 10.55, 0.73], [1.28, 9.07, 3.37], [9.66, 8.43, 4.09], [4.86, 0.33, 5.78], [7.62, 2.9, 10.23], [0.6, 9.52, 6.37], [7.08, 9.53, 3.74], [3.24, 9.46, 7.49], [3.26, 10.38, 1.79], [5.38, 0.91, 0.49], [4.52, 5.95, 5.83]]}}, "density": {"method": "The volume that VASP's r²SCAN+rVV10 gave after the learned potential's quench.", "known_error": "It was 4% from the measured density (root mean square) in 45 oxide glasses and dense films.", "g_per_cm3": 2.88}, "thermal_conductivity": {"method": "Calculated by the harmonic theory of Allen and Feldman, in r²SCAN+rVV10 without spin, by our plane-wave PAW DFT code. That relaxed the cell's atoms again at its volume, to 0.003 eV/Å, and found its force constants by perturbation theory, at 500 eV and Γ. They were interpolated to 4×4×4 wavevectors, with the long-ranged forces of the Born charges. A mode's diffusivity sums its couplings to the others by the heat flux, and we gave that sum's delta function a Gaussian's standard deviation of 1.6 meV, which is four spacings of the lower half of the modes. The modes have Bose–Einstein statistics, and the structure is frozen at every temperature. Anharmonicity, the long free paths of sound waves, any electrons' heat and a film's interfaces are left out.", "known_error": "It usually reads low, and it failed its check on films. For about 55 bulk oxide glasses at room temperature, it gave a median 0.8 of the measured value, and 0.65 to 1.1 for eight in ten. About a quarter of those were measured as diffusivities, which we multiplied by our own heat capacities. For 19 oxide and nitride films the median was 0.8 too, but that range was 0.5 to 1.6, and it predicted the changes between one laboratory's films no better than assuming none. In–Zn and In–Ga–Zn oxides read 0.45 to 0.75, and no oxide of Hf or Zr could be checked. Other temperatures are nearly unchecked, and the cold values can be much lower still, as Si₃N₄'s was at 100 K.", "cautions": ["Some of these results are doubtful; see the notes after them."], "at_300_k_w_per_m_k": 1.26, "along_x_y_and_z_at_300_k_w_per_m_k": [1.27, 1.24, 1.27], "by_temperature_w_per_m_k": {"100 K": 0.501, "150 K": 0.778, "200 K": 0.987, "250 K": 1.14, "300 K": 1.26, "400 K": 1.42, "500 K": 1.52, "600 K": 1.58}, "notes_on_the_results": {"cautions": ["In this cell, halving or doubling the Gaussian changes the value at 100 K by 12%."]}}, "dielectric_response": {"method": "Perturbation theory in r²SCAN+rVV10 by our DFT code, on a shifted 2×2×2 mesh, with the ions' part from the harmonic modes at Γ. One soft mode can dominate that part in a cell.", "known_error": "These weren't themselves checked against measurements. In 356 oxide cells both constants were a median 2% above those of a method in VASP, whose static constant erred by about 25% against measured oxides. That one was 1.6 to 1.8 times too high for five of nine films with much La or Zr, and only 0.4 to 0.6 of the four highest measured constants, those of Nb₂O₅, SrTa₂O₆, LaLuO₃ and a bismuth borate.", "electronic_dielectric_constant": 3.14, "static_dielectric_constant": 6.81, "mean_born_charges_e": {"Al": 2.74, "N": -2.24, "O": -1.88, "Si": 3.27}}, "run_times": ["r²SCAN+rVV10 relaxation, perturbation theory with a field and Allen–Feldman sums in our DFT code (104 atoms): 437 s on 16 vCPUs (AMD EPYC)."]}